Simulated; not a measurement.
{"formula": "TiNi", "space_group": "P-3", "property": "magnetic ordering temperature, exchange couplings and magnons", "method": {"name": "r²SCAN linear response, with a classical Monte Carlo", "program": "The DFT code and UppASD 6.0.2"}, "notes": ["The spins are turned slightly, with all the electrons free to relax, and the energy is mapped on E = −Σ J e·e over pairs of unit vectors, so a positive J favours parallel spins.", "The response is on a k-mesh of 192 points, with 372 empty bands and a smearing of 0.1 eV.", "The Curie–Weiss temperature is much rougher than an ordering temperature, and can have the wrong sign where couplings compete.", "A coupling's neighbours are the number of such pairs that an atom of its first site has, on average.", "An element's sites are numbered as they come in the structure.", "The remaining notes are on the crystal's structure and ground state.", "A real form can lie above another if it is made at high pressure or temperature. DFT can also misrank two forms, as r²SCAN puts rutile above anatase, and hcp Co above bcc."], "caution": "Some of these results are doubtful; see the notes after them.", "values": {"neel_temperature_K": 94, "mean_field_temperature_K": 137, "curie_weiss_temperature_K": 114, "model_keeps_the_order": true, "magnon_bandwidth_meV": 181, "fastest_magnon_speed_km_per_s": 14, "slowest_magnon_speed_km_per_s": 7.9, "mean_spins_with_what_they_induce_μB": {"Ti3": 0.56}, "chief_couplings": [{"pair": "Ti3–Ti3", "distance_Å": 2.83, "neighbours": 1, "spins": "parallel", "J_meV": 9.7}, {"pair": "Ti3–Ti3", "distance_Å": 2.93, "neighbours": 2, "spins": "parallel", "J_meV": 5.9}, {"pair": "Ti3–Ti3", "distance_Å": 4.0, "neighbours": 2, "spins": "parallel", "J_meV": 3.4}, {"pair": "Ti3–Ti3", "distance_Å": 4.27, "neighbours": 2, "spins": "parallel", "J_meV": 1.2}, {"pair": "Ti3–Ti3", "distance_Å": 5.16, "neighbours": 1, "spins": "parallel", "J_meV": 1.2}, {"pair": "Ti3–Ti3", "distance_Å": 5.31, "neighbours": 2, "spins": "opposed", "J_meV": 0.7}]}, "structure": {"cell": {"a": 7.222, "c": 5.313}, "sites": [["Ti", "1a", 0, 0, 0], ["Ti", "2d", "1/3", "2/3", 0.0513], ["Ti", "6g", 0.0145, 0.3464, 0.3489], ["Ni", "1b", 0, 0, 0.5], ["Ni", "2d", "1/3", "2/3", 0.5994], ["Ni", "6g", 0.0299, 0.3399, 0.8638]], "relaxed_in": "r²SCAN", "starting_structure": "a measured one from the Crystallography Open Database"}, "ground_state": {"method": "r²SCAN", "program": "dft", "energy_above_hull_meV_per_atom": 34, "magnetic_order": "antiferromagnetic", "kind_of_order_is_decided_in_this_method": false}, "notes_on_the_results": {"notes": ["In this calculation it is a metal. The moment on Ti2 (0.25 μB) counts as induced, and not as a spin.", "All of one atom's couplings add up to: Ti3 +35.5 meV. In such a sum each counts as positive where it favours this order. The model fades them out between 7 and 14 Å, and each sum is of the faded ones, though the chief couplings are given whole. In the model, parallel spins lie 3.0 meV per spin above this order, with the structure held.", "In the model this order is stable against every small turn, so no spiral, canting or other order lies lower.", "Moments this small change their size as they turn, which the model leaves out, so the temperatures may be wrong by a factor of two or more.", "The magnons are from linear spin-wave theory without anisotropy. The higher magnons would be broadened by the electrons' spin flips.", "The remaining notes are on the crystal's structure and ground state.", "The crystal lies 34 meV per atom above another structure of this formula, one from the Materials Project in space group P2_1/m.", "The magnetic order is undecided, since the lowest states are too close to rank with confidence. DFT often gives a metal weak moments that the real one lacks, so this one's may not be real."]}, "run_times": {"this_property": ["r²SCAN single point (36 atoms, 36 k-points, spin-polarised, light settings): 14 s on 16 vCPUs (AMD EPYC).", "r²SCAN single point with exchange couplings (36 atoms, 192 k-points, spin-polarised): 4.8 h on 32 vCPUs (AMD EPYC).", "UppASD, classical Heisenberg Monte Carlo temperature scan with the model's ground state and spin waves (12 spins and 1,800 couplings per cell, supercells of some thousands of spins): 31 s on 16 vCPUs (AMD EPYC).", "Together these used 153 vCPU-hours."]}}